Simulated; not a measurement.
{"formula": "Fe4Co3", "space_group": "Cm", "property": "relaxed structure and formation energy", "method": {"name": "r²SCAN", "program": "dft", "known_error": "On magnetic metals in our tests, it missed measured formation enthalpies by 0.08 eV per atom and volumes by 2% on average. Its competing phases and elements may have used any of our builds. Put on one zero, their energies agreed within 0.13 meV per atom in nine of ten, but about one magnetic run in fifty ended in another state."}, "notes": ["A learned potential took the relaxation's first steps, and DFT finished it. No distortion of lower symmetry was looked for, except any that an order of spins or orbitals brings, so the crystal may be unstable against one.", "The hull is built from a list of measured and predicted phases of these elements, in the same method. Most of those were relaxed by a learned potential and then loosely by DFT, which in a few left the potential's cell as it was.", "In our tests the cohesive energies of 22 transition metals missed by 0.4 eV per atom on average, and a compound carries its elements' errors in proportion.", "The states at the Fermi level are averaged over about 0.1 eV.", "A label such as Fe1 counts that element's sites, in the structure's order.", "The formation energy is relative to ferromagnetic bcc Fe and ferromagnetic fcc Co (lower in r²SCAN than its usual form).", "r²SCAN puts the magnetic metals Cr, Fe and Co too low in energy beside many of their compounds, so one that has been made can seem unstable, most of all where that element is among its competing phases. In our tests, the formation energies of CoSb, Co₂P, Zr₂Co, HfCo₂, FeGe, FeSi and Cr₃Si lay about 0.1 to 0.2 eV per atom above measured ones, but those of Pt's alloys with Cr or Fe (CrPt₃, FePt, FePt₃ and Fe₃Pt) lay about as far below.", "r²SCAN can give a metal moments that are too large, or that the real one lacks, and can choose the wrong order."], "values": {"formation_energy_eV_per_atom": -0.14, "energy_above_hull_meV_per_atom": 61, "cohesive_energy_eV_per_atom": 4.83, "band_gap_eV": 0.0, "states_at_fermi_level_per_eV_per_atom": 0.41, "unenhanced_sommerfeld_coefficient_mJ_per_K2_per_mol_of_atoms": 0.98, "density_g_per_cm3": 8.31, "volume_Å3_per_atom": 11.42, "magnetic_order": "ferromagnetic", "kind_of_order_is_decided_in_this_method": true, "net_moment_μB_per_formula_unit": 16.69, "dimensions_of_bonding": 3, "is_polar": true, "nearest_neighbours_Å": {"Fe–Co": 2.44}, "neighbours": {"Fe1": "5 Co (4 at 2.45 and 1 at 2.87 Å) and 9 Fe (4 at 2.48 to 2.49 and 5 at 2.81 to 2.86 Å)", "Fe2": "8 Co (6 at 2.45, 1 at 2.82 and 1 at 2.85 Å) and 6 Fe (2 at 2.48 and 4 at 2.79 to 2.86 Å)", "Fe3": "5 Co (4 at 2.44 and 1 at 2.82 Å) and 8 Fe at 2.48 to 2.83 Å", "Fe4": "5 Co (2 at 2.44 and 3 at 2.82 to 2.87 Å) and 9 Fe (6 at 2.48, 1 at 2.81 and 2 at 2.83 Å)", "Co1": "9 Fe (6 at 2.44 to 2.45 and 3 at 2.85 to 2.90 Å) and 5 Co (2 at 2.45, 2 at 2.83 and 1 at 2.84 Å)", "Co2": "8 Fe (6 at 2.44 to 2.45 and 2 at 2.82 to 2.87 Å) and 6 Co (2 at 2.45 and 4 at 2.83 to 2.85 Å)", "Co3": "7 Fe (4 at 2.44 to 2.45 and 3 at 2.82 to 2.87 Å) and 7 Co (4 at 2.45, 2 at 2.83 and 1 at 2.85 Å)"}, "lowest_mixture_of_other_formulas": [{"formula": "Fe9Co7", "space_group": "Pm-3m", "share_of_atoms": 0.857, "formation_energy_eV_per_atom": -0.205, "structure_is_from": "the Materials Project"}, {"formula": "Fe5Co3", "space_group": "Im-3m", "share_of_atoms": 0.143, "formation_energy_eV_per_atom": -0.182, "structure_is_from": "the Materials Project"}], "energy_above_that_mixture_meV_per_atom": 61}, "structure": {"cell": {"a": 8.963, "b": 2.829, "c": 6.366, "beta": 97.89}, "sites": [["Fe", "2a", 0, 0, 0], ["Fe", "2a", 0.1419, 0, 0.4304], ["Fe", "2a", 0.2821, 0, 0.8491], ["Fe", "2a", 0.7172, 0, 0.1427], ["Co", "2a", 0.4287, 0, 0.2853], ["Co", "2a", 0.5685, 0, 0.7131], ["Co", "2a", 0.8561, 0, 0.5686]], "relaxed_in": "r²SCAN", "before_relaxation": {"source": "a calculated one from the Alexandria database", "space_group": "Cm", "cell": {"a": 9.002, "b": 2.832, "c": 6.371, "beta": 98.17}, "sites": [["Fe", "2a", 0, 0, 0], ["Fe", "2a", 0.1418, 0, 0.4301], ["Fe", "2a", 0.2844, 0, 0.8548], ["Fe", "2a", 0.7157, 0, 0.1439], ["Co", "2a", 0.4295, 0, 0.2858], ["Co", "2a", 0.5704, 0, 0.7144], ["Co", "2a", 0.8537, 0, 0.571]]}}, "notes_on_the_results": {"notes": ["Another structure of this formula, one from Alexandria in space group I4/mmm, lies 55 meV per atom below the crystal. That structure has a formation energy of −0.195 eV per atom and 11.5 Å³ per atom, and is listed with 7 atoms in its primitive cell. On its own mesh of k-points, that structure's gap is zero in r²SCAN."]}, "run_times": {"relaxation_and_ground_state": ["The learned potential PET-OMat, first guess at the structure, which DFT may not use (7 atoms): 5 s on 4 vCPUs (AMD EPYC).", "r²SCAN single point, 2 runs (7 atoms): 16 s (120 k-points, spin-polarised) and 20 s (576 k-points, light settings) on 4 vCPUs (Intel Xeon).", "r²SCAN single point, 48 runs (spin-polarised): from 10 s to 62 s (both of those: 7 atoms, 576 k-points, light settings) on 16 vCPUs, summing to 18 min.", "r²SCAN relaxation, 5 runs (spin-polarised): from 32 s (7 atoms, 480 k-points, 6 steps) to 2.1 min (28 atoms, 120 k-points, 6 steps) on 16 vCPUs (Intel Xeon), summing to 5.6 min.", "r²SCAN single point (7 atoms, 576 k-points, spin-polarised, light settings): 51 s on 16 vCPUs (Intel Xeon).", "r²SCAN single point with band energies, 2 runs (7 atoms, 1,152 k-points, bands at 399 k-points, spin-polarised): 68 to 75 s each on 16 vCPUs (Intel Xeon).", "Together these used 7.3 vCPU-hours."]}}